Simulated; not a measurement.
{"film": "amorphous In–Zn oxide (In:Zn = 1:5)", "defect": "one added H", "method": "Plane-wave PAW DFT in VASP 6.6.1, with the potentials In_d, Ga_d_GW, Zn, O and H, at 450 eV, in a periodic amorphous cell of about 72 metal atoms, made self-consistent at the one k-point (¼, ¼, ¼). Each run begins with a rough one in PBEsol, which in a charged cell gives a BRMIX warning, as it starts from neutral atoms. Every run is a single point at a structure that r²SCAN relaxed in our DFT code, in a cell that a learned potential had quenched. A defect's structure is a minimum from a search about one site. It needn't be the lowest there, nor its charge the stable one. The cell has one defect for about 100 O, and a uniform background cancels any charge. Its O are matched to the perfect film's by the least movement, which also names any vacant site, and a distance from the defect is from the nearest of that site and its H. r²SCAN and LAK are meta-GGAs, and HSE06 is a screened hybrid. A quadrupole coupling, as NMR sees it, is C_Q = eQV_zz/h, where V_zz is the largest principal value in size of the electric field gradient at the nucleus, with the atoms at rest and no spin. η is that tensor's asymmetry, from 0 to 1, and near 1 the sign of C_Q means little. Q is 2.85783 for ²H, −25.58 for ¹⁷O, 772 for ¹¹⁵In, 107 for ⁷¹Ga and 122 for ⁶⁷Zn, in mb (Pyykkö, Mol. Phys. 116, 1328, 2018), the last good to 8%. The cores are frozen, so their polarisation is left out. The atoms described are any H, any hydroxyl's O, the nearest metal to any H on metal and, where electrons are trapped, the nearby metal or pair of metals whose spheres gain most s electrons in r²SCAN. Beside an H, those must also match the metals that hold the electrons in our DFT code. If that leaves no O or no metal, the most changed one is added, which is that within 4 Å whose 1s level the defect moves most, up or down. In, Ga and Zn count as bonded to O within 2.65, 2.35 and 2.5 Å, and to H within 2.45, 2.2 and 2.25, and H to O within 1.3.", "film's_making": "The film is modelled by 6 cubic, periodic and stoichiometric cells of 150 atoms, with no surface and no hydrogen of their own. A learned potential cooled each from a melt, at 30 K/ps from 1,900 to 700 K, at no pressure. Most compositions were cooled more slowly, but those like this one then tend to crystallise. 2 more of this film's cells were dropped for beginning to crystallise. r²SCAN relaxed the cells to zero pressure, though a cube keeps a shear stress of about 1 GPa, and aged them: it put a vacancy (neutral, and +2) or a proton at each O, or a hydride beside each metal atom, relaxed, undid that and relaxed again, and kept any form that was over 0.04 eV lower with no O–O or metal–metal bond. A wider search can still find lower ones. A sputtered or ALD film isn't made so, and its structure may differ.", "known_errors": "Against PySCF's r²SCAN with all electrons in 11 small molecules, the gradients at In, Ga and Zn were on average 10 to 12% too small with the usual potentials, and 2 to 4% with semicore ones, which free the next s and p shells. With either they were about 4% too small at O, and 3% too large at H. In four cells of amorphous InGaZnO₄, semicore potentials raised In's by 10%, Ga's by 9% and Zn's by 4%. No value here is corrected for that. In five defects' cells with the usual potentials, a cutoff of 600 eV or four k-points moved an element's in r²SCAN by under 1% on average. No larger cell was tried, and no second code has repeated a film.", "lab_check": "Against seven measured couplings of Zn, Ga and O in crystalline oxides and hydroxides, r²SCAN's median miss was 20%, which misses our bar of 15%, LAK's 20% and HSE06's 18%. r²SCAN's were 20 to 26% too small at three Ga, 43% at the one Zn, and up to 17% too large at three O. With semicore potentials, which we tried afterwards, its median miss was 18%. We found none at In or H, or in a film.", "series": "Quadrupole couplings: added H atoms in amorphous In–Zn oxide (In:Zn = 1:5)", "cell": {"name": "cell 2, site 94", "atoms_with_no_defect": "In12 Zn60 O78", "side_Å": 12.24, "film's_density_g/cm³": 5.92}, "charge": "−1", "hydrogen_is": "a hydroxyl", "atoms_within_4_Å_of_the_defect_or_described_below,_by_their_numbers_in_this_cell,_xyz_in_Å": "H 150: 0.00 0.00 0.00; O 102: -0.86 -0.48 -0.19; O 94: 1.31 0.59 0.74; Zn 39: -0.31 -2.01 0.97; Zn 25: 0.20 2.27 0.51; Zn 36: -2.48 0.54 0.48; Zn 71: 2.58 0.47 -0.68; O 100: -1.36 1.55 1.81; O 127: 0.00 2.44 -1.54; Zn 58: -1.77 -1.32 -1.86; O 84: 1.73 -0.09 -2.36; O 125: 0.31 -1.29 2.71; Zn 56: 1.98 -0.34 2.32; O 138: 1.34 -2.89 0.30; In 4: 0.08 0.89 -3.09; Zn 30: -1.02 0.09 3.05; O 83: -1.94 0.55 -2.65; In 0: 1.75 -2.36 -1.79; O 141: -0.30 -2.58 -2.31; Zn 15: -1.97 2.42 -1.85; O 77: 3.40 -1.38 -0.78; O 98: -3.34 1.98 -0.60; O 119: 1.35 3.09 2.03; O 144: -3.64 -0.96 -1.26; In 10: -2.60 -3.24 0.97", "about_this_form": ["In r²SCAN this form's highest filled level lies over the conduction edge or within 0.3 eV of it, so in a larger cell the band may take its electrons.", "Its H is bonded as at charge +1, and metals nearby trap the two further electrons. Except in Ga-rich films with no In, such forms nearly always lie over their site's form at +1 in HSE06, even with the Fermi level at the conduction edge."], "nuclei": [{"nucleus": "²H of atom 150", "is": "a hydroxyl's H", "neighbours_(and_how_many_O_each_metal_has)": "nearest O at 1.008 and 1.61 Å; its O has Zn at 2.00 Å (3 O), Zn at 2.03 Å (4 O), Zn at 2.08 Å (5 O)", "C_Q_MHz": {"r²SCAN": 0.179, "LAK": 0.176, "HSE06": 0.18}, "η": {"r²SCAN": 0.08, "LAK": 0.09, "HSE06": 0.09}}, {"nucleus": "¹⁷O of atom 102", "is": "a hydroxyl's O", "neighbours_(and_how_many_O_each_metal_has)": "Zn at 2.00 Å (3 O), Zn at 2.03 Å (4 O), Zn at 2.08 Å (5 O); H at 1.008 Å", "from_the_defect_Å": 1.01, "in_the_perfect_film": "Zn at 1.90 Å (4 O), Zn at 2.03 Å (5 O), Zn at 2.10 Å (5 O), In at 2.12 Å (5 O)", "moved_from_there_Å": 1.27, "in_the_perfect_film_in_r²SCAN": {"C_Q_MHz": 2.45, "η": 0.99}, "C_Q_MHz": {"r²SCAN": -4.39, "LAK": -4.7, "HSE06": -4.49}, "η": {"r²SCAN": 0.49, "LAK": 0.43, "HSE06": 0.48}}, {"nucleus": "¹¹⁵In of atom 10", "is": "a metal with a share of the trapped electrons", "neighbours": "O at 2.10, 2.21 and 2.23 Å; nearest metal Zn at 2.60 Å", "from_the_defect_Å": 4.26, "in_the_perfect_film": "O at 2.06, 2.12, 2.13, 2.16 and 2.54 Å; nearest metal Zn at 3.22 Å", "moved_from_there_Å": 0.24, "s_electrons_gained_in_r²SCAN": 0.19, "in_the_perfect_film_in_r²SCAN": {"C_Q_MHz": 116, "η": 0.78}, "C_Q_MHz": {"r²SCAN": -280, "LAK": -296, "HSE06": -304}, "η": {"r²SCAN": 0.33, "LAK": 0.33, "HSE06": 0.32}}, {"nucleus": "⁶⁷Zn of atom 39", "is": "a metal with a share of the trapped electrons", "neighbours": "O at 1.98, 1.99 and 2.00 Å; nearest metal In at 2.60 Å", "from_the_defect_Å": 2.25, "in_the_perfect_film": "O at 1.90, 1.94, 1.99 and 2.02 Å; nearest metal Zn at 2.70 Å", "moved_from_there_Å": 0.88, "s_electrons_gained_in_r²SCAN": 0.05, "in_the_perfect_film_in_r²SCAN": {"C_Q_MHz": 19.5, "η": 0.49}, "C_Q_MHz": {"r²SCAN": -7.5, "LAK": -7.8, "HSE06": -7.8}, "η": {"r²SCAN": 0.85, "LAK": 0.66, "HSE06": 0.59}}], "other_atoms_within_4_Å": {"columns": "the atom (and its neighbours), its distance from the defect in Å, C_Q in MHz in the perfect film in r²SCAN, the same here in r²SCAN, LAK and HSE06, and η here in r²SCAN", "rows": ["O 94 (Zn3, was Zn4) 1.61 -1.39 3.38 3.23 3.50 0.95", "Zn 25 (5 O) 2.34 -11.0 19.0 19.6 19.2 0.56", "Zn 36 (4 O, was 5 O) 2.58 14.5 11.8 12.1 12.0 0.73", "Zn 71 (4 O) 2.71 -14.8 -17.6 -17.8 -18.3 0.84", "O 100 (Zn4) 2.74 2.15 -2.39 -2.28 -2.45 0.64", "O 127 (InZn3) 2.89 -1.98 -1.30 1.27 -1.29 0.96", "Zn 58 (5 O) 2.89 17.2 -19.5 -20.1 -20.4 0.56", "O 84 (In2Zn2) 2.93 -2.07 -1.94 -1.74 -2.10 0.53", "O 125 (Zn4) 3.02 1.69 1.54 1.51 1.54 0.46", "Zn 56 (4 O) 3.07 -17.2 21.1 21.7 21.6 0.70", "O 138 (InZn3) 3.20 1.80 -2.91 -2.72 -3.02 0.67", "In 4 (5 O) 3.21 -104 -125 -125 -133 0.99", "Zn 30 (4 O) 3.21 15.1 15.7 16.2 16.2 0.59", "O 83 (InZn3) 3.33 1.63 2.75 2.64 2.85 0.51", "In 0 (6 O) 3.44 -181 214 214 227 0.82", "O 141 (InZn3) 3.47 2.72 3.09 2.99 3.18 0.77", "Zn 15 (4 O) 3.63 18.3 19.3 19.7 19.8 0.76", "O 77 (InZn3) 3.75 -1.64 -2.00 -1.87 -2.08 0.30", "O 98 (Zn4) 3.93 -2.01 -1.75 -1.68 -1.78 0.74", "O 119 (InZn3) 3.94 1.82 2.65 2.57 2.76 0.40", "O 144 (Zn4, was Zn5) 3.97 1.32 2.27 2.18 2.34 0.81"]}, "run_times": ["r²SCAN ground state, with core levels and field gradients, in VASP, 2 runs (150 to 151 atoms): 342 to 463 s each on 16 vCPUs (Intel Xeon).", "LAK ground state, with core levels and field gradients, in VASP (151 atoms): 625 s on 16 vCPUs (AMD EPYC).", "HSE06 ground state, with core levels and field gradients, in VASP (151 atoms): 2,949 s on 16 vCPUs (AMD EPYC)."]}